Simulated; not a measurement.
{"formula": "Rb2CeU3O12", "space_group": "R-3m", "property": "Bader charges", "method": {"name": "r²SCAN, with Bader's analysis of the density", "program": "our DFT code", "known_error": "In our tests on over 100 crystals, our DFT code's and VASP's mean charges of an element differed by 0.01 e in the median, and by about 0.3 e at most, in perchlorates, where our DFT code's match a calculation with all the electrons."}, "notes": ["A Bader charge is not an oxidation state: in a salt it's usually smaller, and in an alloy it also counts how the atoms share the space.", "Our own script averages the atoms' charges, and gives any maximum of the density on a bond between two like atoms of a non-metal or metalloid to those atoms.", "The values leave out spin–orbit coupling.", "The remaining notes are on the crystal's structure and ground state.", "Where empty 5f levels set the gap, that in r²SCAN can be far narrower than a hybrid functional's, and we haven't tested it against measurement.", "With spin–orbit coupling a gap in r²SCAN is usually too narrow, so it needn't be nearer the real one than the gap without."], "values": {"mean_charges_e": {"Rb": 0.93, "Ce": 2.44, "U": 3.03, "O": -1.11}, "mean_basin_volumes_Å3": {"Rb": 31.7, "Ce": 16.0, "U": 14.3, "O": 17.8}}, "structure": {"cell": {"a": 8.016, "c": 19.147}, "sites": [["Rb", "6c", 0, 0, 0.3435], ["Ce", "3a", 0, 0, 0], ["U", "9d", 0.5, 0, 0.5], ["O", "18h", 0.1228, 0.8772, 0.1866], ["O", "18h", 0.1351, 0.8649, 0.9356]], "relaxed_in": "r²SCAN", "starting_structure": "a calculated one from the Alexandria database"}, "ground_state": {"method": "r²SCAN", "program": "our DFT code", "energy_above_hull_meV_per_atom": 65, "magnetic_order": "none"}, "notes_on_the_results": {"notes": ["The basins leave out 5% of the cell, where the density is under 0.001 electrons per bohr³."]}, "run_times": {"this_property": ["Our DFT code, r²SCAN single point with Bader charges (18 atoms, 5×5×5 k-mesh): 89 s on 4 vCPUs (Intel Xeon)."]}}